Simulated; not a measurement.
{"formula": "LiS2", "space_group": "P2_1/c", "property": "refractive index and optical absorption", "method": {"name": "r²SCAN by independent particles, moved to HSE06's gap, without excitons, local fields, phonons or spin–orbit coupling", "program": "dft", "known_error": "In our tests on 54 crystals with direct gaps over 1.2 eV, it missed the refractive index measured below the gap by 3% on average, while Abbe numbers were about a quarter too high, and absorption near the edge was often only half the measured."}, "notes": ["Local fields, which are strong in a molecule or a molecular ion, would lower the index most along its bonds, and can halve the birefringence.", "The onsets share the error of HSE06's gap. In our tests on 150 semiconductors to which it gave 1 to 4 eV, HSE06 missed the measured gap by 0.3 eV on average, and was up to about 1 eV too narrow in ionic ones.", "Coordinates of k are in the reciprocal axes of the conventional cell.", "The remaining notes are on the crystal's structure and ground state.", "The gap in r²SCAN is typically 20 to 30% too narrow, by our tests."], "caution": "The crystal's structure or ground state is in some doubt; see the notes after the results.", "structure": {"cell": {"a": 5.215, "b": 10.963, "c": 7.871, "beta": 94.73}, "sites": [["Li", "4e", 0.2328, 0.2217, 0.129], ["Li", "4e", 0.2631, 0.5822, 0.1462], ["S", "4e", 0.1871, 0.5969, 0.7137], ["S", "4e", 0.2034, 0.1041, 0.8471], ["S", "4e", 0.245, 0.0607, 0.3525], ["S", "4e", 0.2675, 0.7383, 0.8846]], "relaxed_in": "r²SCAN", "starting_structure": "a calculated one from the Open Quantum Materials Database"}, "values": {"refractive_index_at_long_wavelengths": 2.29, "electronic_permittivity": 5.25, "refractive_index_at_589_nm": 2.43, "refractive_index_at_589_nm_by_polarisation": {"at 31° from c": 2.18, "along b": 2.54, "at 36° from a": 2.55}, "birefringence_at_long_wavelengths": 0.312, "birefringence_at_589_nm": 0.373, "abbe_number": null, "onset_of_direct_absorption_at_1_per_μm_eV": 2.98, "onset_above_band_gap_eV": 0.25, "onset_of_direct_absorption_at_10_per_μm_eV": 3.41, "direct_absorption_at_589_nm_per_μm": 0, "efficiency_of_an_ideal_solar_cell_0.5_μm_thick_by_direct_absorption_percent": 4.7}, "ground_state": {"method": "r²SCAN", "program": "dft", "energy_above_hull_meV_per_atom": 39, "magnetic_order": "none"}, "notes_on_the_results": {"notes": ["Every transition is moved up by 0.70 eV, which makes the least direct gap 2.74 eV, as in HSE06. That is also its band gap, to within 0.02 eV.", "The transition across r²SCAN's least direct gap, at the zone-boundary point k = (0.5, 0, 0), is forbidden or nearly so: its Kane energy 2|p|²/m is under 0.01 eV. The first transition at that point whose mean Kane energy is 1 eV or more lies 0.92 eV higher.", "Some polarisation reaches 1 per μm at 2.93 eV, and at 3.12 eV all of them do, a spread of 0.19 eV. The first polarisation lies at 32° from a and the last along b, 90° apart.", "Up to 10 eV, the mean ε₂, smoothed by 0.1 eV, has peaks of 5.8 at 4.2 eV and 9.8 at 9.0 eV.", "The mean index rises by 0.1292 from 656 to 486 nm, for an Abbe number of 11.1, which doesn't count, since the crystal absorbs at or near those wavelengths.", "Sunlight (AM1.5G) offers 3.7 mA/cm² above the band gap of 2.73 eV, of which a film 500 nm thick on a mirror, with no reflection at its front, absorbs 2.1. With only the radiative loss of a perfect absorber with that gap, a film's efficiency would be 4.7%.", "The remaining notes are on the crystal's structure and ground state.", "Learned potentials relaxed some other structures of this formula and put them higher, and DFT didn't calculate them, so one may still be lower."]}, "run_times": {"this_property": ["HSE06 single point with band energies (24 atoms, 24 k-points, bands at 5 k-points): 20 s on 16 vCPUs (Intel Xeon).", "r²SCAN single point with independent-particle optics (24 atoms, 54 k-points, 148 bands, k·p interpolation between the k-points): 42 s on 16 vCPUs (Intel Xeon).", "r²SCAN single point with independent-particle optics (24 atoms, 54 k-points, 1 k-point for the optics, 38 empty bands): 13 s on 16 vCPUs (Intel Xeon).", "Together these used 20 vCPU-minutes."]}}